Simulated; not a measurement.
{"series": "Core levels after a step on bare Mo(110): W(CO)₆ loses one CO after another, the first as it arrives from the gas", "what_changes": "the number of ligands already lost", "about": "These values are gathered from the members' own records, and the series may have further members that aren't given here. A pair of members is compared in the methods that have both. The methods disagree on it if two put it in opposite orders, each by more than any stated margin, and it's otherwise too close to tell if one is within that margin. Signs are counted likewise. A percentage is null where the mean size is within the margin. Agreement between methods doesn't show that they're right.", "quantities": [{"quantity": "W 4f7/2 binding energy from the Fermi level, in eV", "methods_and_checks": ["Plane-wave PAW DFT in VASP 6.6.1, as the difference of total energies with and without a core hole, corrected on a surface for the hole's periodic images. Each functional takes the same structure, which r²SCAN+rVV10 in our DFT code relaxed, mostly from a learned potential's proposal. Each element's binding energies are tied to one measured line, so the functionals' agreement on their size shows little, and it's their changes between members that test them. The runs have a frozen core, and on our test molecules r²SCAN's 2p shifts of Al, Si, P and S were on average 6 to 7% larger than all-electron PySCF's, by up to 0.6 eV, and some metals' were off by as large a share or more. A small shift whose initial- and final-state parts nearly cancel can be off by a larger one. A member with unlike atoms of an element gives the sort that its note names. Unless the quantity names an element, that atom can be of another element from one member to the next, as the one that binds comes first. Outside metals each face has its own zero, its vacuum level, so a change of binding energy between faces includes that of their potentials, and spectra wouldn't show it as it stands. Members can differ in their site and coverage, and their own records have the known errors."], "members": [{"member": "0", "note": "4f7/2 of W in C5O5W, bonded to 5 C, and to 2 Mo of the surface; its sort is unchecked against measurements", "r²SCAN": 31.19, "RPBE": 31.21, "PBEsol": 31.18}, {"member": "1", "note": "4f7/2 of W in C4O4W, bonded to 4 C and O, and to 2 Mo of the surface; its sort is unchecked against measurements", "r²SCAN": 31.67, "RPBE": 31.62, "PBEsol": 31.6}], "agreement": {"margin": 0.1, "all methods": {"on_each_member's_sign": {"agree": 2, "disagree": 0}, "on_each_pair's_order": {"agree": 1, "disagree": 0}}, "RPBE against r²SCAN": {"on_each_member's_sign": {"agree": 2, "disagree": 0}, "on_each_pair's_order": {"agree": 1, "disagree": 0}, "mean_difference": -0.015, "mean_absolute_difference_as_percent_of_the_mean_size": 0.1, "mean_absolute_difference_in_changes_between_members_as_percent_of_their_mean_size": 14.6}, "PBEsol against r²SCAN": {"on_each_member's_sign": {"agree": 2, "disagree": 0}, "on_each_pair's_order": {"agree": 1, "disagree": 0}, "mean_difference": -0.04, "mean_absolute_difference_as_percent_of_the_mean_size": 0.1, "mean_absolute_difference_in_changes_between_members_as_percent_of_their_mean_size": 12.5}}}, {"quantity": "O 1s binding energy from the Fermi level, in eV", "methods_and_checks": ["Plane-wave PAW DFT in VASP 6.6.1, as the difference of total energies with and without a core hole, corrected on a surface for the hole's periodic images. Each functional takes the same structure, which r²SCAN+rVV10 in our DFT code relaxed, mostly from a learned potential's proposal. Each element's binding energies are tied to one measured line, so the functionals' agreement on their size shows little, and it's their changes between members that test them. The runs have a frozen core, and on our test molecules r²SCAN's 2p shifts of Al, Si, P and S were on average 6 to 7% larger than all-electron PySCF's, by up to 0.6 eV, and some metals' were off by as large a share or more. A small shift whose initial- and final-state parts nearly cancel can be off by a larger one. A member with unlike atoms of an element gives the sort that its note names. Unless the quantity names an element, that atom can be of another element from one member to the next, as the one that binds comes first. Outside metals each face has its own zero, its vacuum level, so a change of binding energy between faces includes that of their potentials, and spectra wouldn't show it as it stands. Members can differ in their site and coverage, and their own records have the known errors."], "members": [{"member": "0", "note": "1s of O in C5O5W, bonded to C, and to 3 Mo of the surface; its sort is unchecked against measurements", "r²SCAN": 531.74, "RPBE": 531.76, "PBEsol": 531.96}, {"member": "1", "note": "1s of O in C4O4W, bonded to C, and to 2 Mo of the surface; its sort is unchecked against measurements", "r²SCAN": 531.23, "RPBE": 531.27, "PBEsol": 531.45}], "agreement": {"margin": 0.1, "all methods": {"on_each_member's_sign": {"agree": 2, "disagree": 0}, "on_each_pair's_order": {"agree": 1, "disagree": 0}}, "RPBE against r²SCAN": {"on_each_member's_sign": {"agree": 2, "disagree": 0}, "on_each_pair's_order": {"agree": 1, "disagree": 0}, "mean_difference": 0.03, "mean_absolute_difference_as_percent_of_the_mean_size": 0.0, "mean_absolute_difference_in_changes_between_members_as_percent_of_their_mean_size": 3.9}, "PBEsol against r²SCAN": {"on_each_member's_sign": {"agree": 2, "disagree": 0}, "on_each_pair's_order": {"agree": 1, "disagree": 0}, "mean_difference": 0.22, "mean_absolute_difference_as_percent_of_the_mean_size": 0.0, "mean_absolute_difference_in_changes_between_members_as_percent_of_their_mean_size": 0.0}}}, {"quantity": "C 1s binding energy from the Fermi level, in eV", "methods_and_checks": ["Plane-wave PAW DFT in VASP 6.6.1, as the difference of total energies with and without a core hole, corrected on a surface for the hole's periodic images. Each functional takes the same structure, which r²SCAN+rVV10 in our DFT code relaxed, mostly from a learned potential's proposal. Each element's binding energies are tied to one measured line, so the functionals' agreement on their size shows little, and it's their changes between members that test them. The runs have a frozen core, and on our test molecules r²SCAN's 2p shifts of Al, Si, P and S were on average 6 to 7% larger than all-electron PySCF's, by up to 0.6 eV, and some metals' were off by as large a share or more. A small shift whose initial- and final-state parts nearly cancel can be off by a larger one. A member with unlike atoms of an element gives the sort that its note names. Unless the quantity names an element, that atom can be of another element from one member to the next, as the one that binds comes first. Outside metals each face has its own zero, its vacuum level, so a change of binding energy between faces includes that of their potentials, and spectra wouldn't show it as it stands. Members can differ in their site and coverage, and their own records have the known errors."], "members": [{"member": "0", "note": "1s of C in CO, bonded to O, and to 3 Mo of the surface; its sort is unchecked against measurements", "r²SCAN": 284.48, "RPBE": 284.51, "PBEsol": 284.74}, {"member": "1", "note": "1s of C in CO, bonded to O, and to 3 Mo of the surface; its sort is unchecked against measurements", "r²SCAN": 284.71, "RPBE": 284.72, "PBEsol": 284.94}], "agreement": {"margin": 0.1, "all methods": {"on_each_member's_sign": {"agree": 2, "disagree": 0}, "on_each_pair's_order": {"agree": 1, "disagree": 0}}, "RPBE against r²SCAN": {"on_each_member's_sign": {"agree": 2, "disagree": 0}, "on_each_pair's_order": {"agree": 1, "disagree": 0}, "mean_difference": 0.02, "mean_absolute_difference_as_percent_of_the_mean_size": 0.0, "mean_absolute_difference_in_changes_between_members_as_percent_of_their_mean_size": 8.7}, "PBEsol against r²SCAN": {"on_each_member's_sign": {"agree": 2, "disagree": 0}, "on_each_pair's_order": {"agree": 1, "disagree": 0}, "mean_difference": 0.245, "mean_absolute_difference_as_percent_of_the_mean_size": 0.1, "mean_absolute_difference_in_changes_between_members_as_percent_of_their_mean_size": 13.0}}}, {"quantity": "shift from the substrate's own line, of a surface atom that the species has changed, in eV", "methods_and_checks": ["Plane-wave PAW DFT in VASP 6.6.1, as the difference of total energies with and without a core hole, corrected on a surface for the hole's periodic images. Each functional takes the same structure, which r²SCAN+rVV10 in our DFT code relaxed, mostly from a learned potential's proposal. Each element's binding energies are tied to one measured line, so the functionals' agreement on their size shows little, and it's their changes between members that test them. The runs have a frozen core, and on our test molecules r²SCAN's 2p shifts of Al, Si, P and S were on average 6 to 7% larger than all-electron PySCF's, by up to 0.6 eV, and some metals' were off by as large a share or more. A small shift whose initial- and final-state parts nearly cancel can be off by a larger one. A member with unlike atoms of an element gives the sort that its note names. Unless the quantity names an element, that atom can be of another element from one member to the next, as the one that binds comes first. Outside metals each face has its own zero, its vacuum level, so a change of binding energy between faces includes that of their potentials, and spectra wouldn't show it as it stands. Members can differ in their site and coverage, and their own records have the known errors."], "members": [{"member": "0", "note": "3d5/2 of surface Mo bonded to 10 Mo, and to C and O of the species; its sort is unchecked against measurements", "r²SCAN": -0.06, "RPBE": -0.09, "PBEsol": -0.08}, {"member": "1", "note": "3d5/2 of surface Mo bonded to 10 Mo, and to 2 C and O of the species; its sort is unchecked against measurements", "r²SCAN": 0.28, "RPBE": 0.24, "PBEsol": 0.23}], "agreement": {"margin": 0.1, "all methods": {"on_each_member's_sign": {"agree": 1, "disagree": 0, "too_close_to_tell": 1}, "on_each_pair's_order": {"agree": 1, "disagree": 0}}, "RPBE against r²SCAN": {"on_each_member's_sign": {"agree": 1, "disagree": 0, "too_close_to_tell": 1}, "on_each_pair's_order": {"agree": 1, "disagree": 0}, "mean_difference": -0.035, "mean_absolute_difference_as_percent_of_the_mean_size": 20.6, "mean_absolute_difference_in_changes_between_members_as_percent_of_their_mean_size": 2.9}, "PBEsol against r²SCAN": {"on_each_member's_sign": {"agree": 1, "disagree": 0, "too_close_to_tell": 1}, "on_each_pair's_order": {"agree": 1, "disagree": 0}, "mean_difference": -0.035, "mean_absolute_difference_as_percent_of_the_mean_size": 20.6, "mean_absolute_difference_in_changes_between_members_as_percent_of_their_mean_size": 8.8}}}]}